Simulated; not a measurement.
{"formula": "Na2Sr3NpS6", "space_group": "C2/m", "property": "magnetic ground state among collinear orders", "method": {"name": "r²SCAN+rVV10", "program": "dft", "known_error": "On compounds of Ce, Yb and the actinides in our tests, it told rightly whether a magnet has a net moment or is an antiferromagnet in 29 of 41, and gave moments to 30 of 43 that have no magnetic order."}, "notes": ["The moments are spins alone, and a site's is that within a sphere whose radius is about 0.4 of its atom's shortest bond.", "A label such as S1 counts that element's sites, in the structure's order.", "The values with spin–orbit coupling rest on a further run, with no atom moved and the spins started along c. All the others leave it out. A small change in an actinide's spin doesn't show that the coupling matters little.", "A partly filled 5f shell has several states in r²SCAN, and a calculation can end in one that is up to 0.1 eV per atom above the lowest, with another gap and another ranking of the magnetic orders.", "The moments on neptunium are the spins alone, without the orbital moment, which opposes the spin and is usually as large or larger. The real moments on neptunium, and their order, may be quite different, or they may vanish.", "The fillings of the 5f orbitals in these states weren't compared, so some of the difference between them may not be a coupling of the spins.", "r²SCAN puts the filled 5f levels of neptunium too high and the empty ones too low, so the real gap may be much wider than r²SCAN's.", "With spin–orbit coupling a gap in r²SCAN+rVV10 is usually too narrow, so it needn't be nearer the real one than the gap without."], "caution": "Some of these results are doubtful; see the notes after them.", "values": {"magnetic_order": "antiferromagnetic", "kind_of_order_is_decided_in_this_method": true, "net_moment_μB_per_formula_unit": 0.0, "site_moments_μB": {"Np": [2.96, -2.96], "S1": [0.03, -0.03]}, "with_spin_orbit": {"sizes_of_spin_moments_μB": {"Np": 2.8}}, "without_it_on_the_same_k_points": {"sizes_of_spin_moments_μB": {"Np": 2.96}}, "list_of_orders": [{"order": "the ground state's order (spins opposed in none of the Np–Np pairs at 7.07 Å, half at 7.17 Å and all at 7.21 Å)", "energy_meV_per_magnetic_atom": -247}, {"order": "spins opposed in all of the Np–Np pairs at 7.07 Å, half at 7.17 Å and all at 7.21 Å", "energy_meV_per_magnetic_atom": -247}, {"order": "spins opposed in none of the Np–Np pairs at 7.07 Å, all at 7.17 Å and none at 7.21 Å", "energy_meV_per_magnetic_atom": -0.3}, {"order": "parallel spins", "energy_meV_per_magnetic_atom": 0}]}, "structure": {"cell": {"a": 7.186, "b": 12.427, "c": 7.082, "beta": 109.62}, "sites": [["Na", "4g", 0, 0.1649, 0], ["Sr", "2c", 0, 0, 0.5], ["Sr", "4h", 0, 0.3273, 0.5], ["Np", "2b", 0, 0.5, 0], ["S", "4i", 0.2683, 0, 0.2356], ["S", "8j", 0.2354, 0.3431, 0.2351]], "relaxed_in": "r²SCAN+rVV10", "starting_structure": "a calculated one from the Alexandria database"}, "ground_state": {"method": "r²SCAN+rVV10", "program": "dft", "energy_above_hull_meV_per_atom": 28}, "notes_on_the_results": {"notes": ["By their coarse meshes of k-points, the list's energies can be several meV off.", "Spins are parallel out to 7.08 Å, and opposed in 2/3 of the Np–Np pairs at 7.18 Å and in all at 8.22 Å. The spins form alternating (110) layers, 5.9 Å apart. With its spins parallel, the net moment is 3.00 μB per formula unit, which counts the spin outside the spheres too.", "This is the lowest state found from seven collinear starts. The list's distances and energies, per Np, are from rougher runs with fewer k-points, on the structure relaxed from parallel spins. With the two compared states relaxed and with the full k-points, this state lies 149 meV per Np below parallel spins. The list leaves out further states, from +2.8 up."]}}